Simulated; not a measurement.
{"material": "Rh", "space_group": "Fm-3m (225)", "method": "Plane-wave PAW DFT in our DFT code, on a perfect, fully ordered crystal, which may really be disordered, or stable only at another pressure or temperature. The main method, r²SCAN, relaxed it at 0 K within its space group, and searched its primitive cell for a lower electronic or magnetic state. Its Fermi surface is in r²SCAN, PBEsol, LAK (the meta-GGA of Lebeda, Aschebrock and Kümmel), HSE06 and r²SCAN with spin–orbit coupling, all from that structure and any moments, with no further search. Spin–orbit coupling is left out unless it's named. The interpolated bands were cut into sheets at a row of energies, for a thermal mean at 295 K, and Chambers's formula was summed over the electrons' semiclassical orbits on them, without magnetic breakdown. Except in any section on phonons, the scattering isn't calculated. Every state is assumed to have either the same mean free path λ or the same relaxation time, whose size then cancels from the weak-field Hall coefficient. In r²SCAN, PBEsol, LAK, HSE06 and r²SCAN with spin–orbit coupling the sheets are the program's coarser ones, since the run with the usual ones failed. The Hall tensors for assumed scattering in r²SCAN, PBEsol, LAK, HSE06 and r²SCAN with spin–orbit coupling, at 295 K, and any bands' parts of them, come instead from further runs, in which our own code summed the weak-field limit of Chambers's formula over the sheets' triangles, with no orbits. Those sheets were cut at the usual accuracy, though in r²SCAN, PBEsol, LAK, HSE06 and r²SCAN with spin–orbit coupling without the program's optional refinement.", "definitions": "The Hall tensor R is that of E = (R B) × J, and is negative for electrons. Its mean is a third of its trace. The Hall density is 1/|eR|, from that mean, and counts the carriers only for a single round pocket. ρλ is the resistivity times an equal path, and its mean is that of the mean conductivity. The Hall mobility is the size of the mean R over the mean resistivity, so in an anisotropic metal it mixes directions. It's left out where the anisotropy is extreme, or puts it above the mobility for every choice of axes. The ballistic conductance is per area of the named plane. x lies along a, y in the plane of a and b, and z at right angles to both.", "tests": "Our tests, as shares of a Hall tensor's largest component (or of 0.5e-10 m³/C, if that is more), for assumed scattering: in the main method, finer meshes and sheets moved about 4,000 metals' tensors at 0 K by a median 0.3%, about one in 100 by over 10%, and the worst by 56%. Our own sum over the triangles stands in for the orbits where the usual sheets failed, where ρλ differs over tenfold between directions, or where the tensors at 0 and 295 K lie very far apart. In PBEsol, VASP with BoltzTraP2 repeated 131 cells of up to 8 atoms within a median 2.5% for equal paths and 5% for equal times, though a tenth were over about 20% off, and the worst 73%. The finer settings moved the mean transverse magnetoresistance at 100 T nm by a median 0.3% of itself and up to 20%, where it's over 0.001%. HSE06's k-mesh is twice as coarse as the others', and neither it nor the phonons' meshes were tested.", "lab_check": "Our Hall coefficients missed their lab check, which was fixed beforehand for equal paths. In 16 nonmagnetic elements at room temperature, the main method's differed from the measured ones by a median 59%, and had the wrong sign in 5 of the 14 that aren't near zero. For equal times they differed by 41%, with one of those signs wrong and another value near zero, and with the phonons' own scattering by 24% (in 15), with none wrong. Most of the measurements were taken at second hand, and one doubtful one was left out.", "series": ["Wiring metals, liners' compounds and the leading candidates: Hall coefficients", "Elemental metals: Hall coefficients"], "doubts": ["Some of these results are doubtful; see the notes after them."], "with_the_phonons'_scattering": {"method": "The linearised Boltzmann equation was solved at 295 K, at each functional's own 0 K lattice and without spin–orbit coupling, with harmonic phonons and their couplings from density-functional perturbation theory. It leaves out thermal expansion, anharmonicity, defects and all other scattering. The mean free path is ρλ over the resistivity, averaged over three axes.", "by_method": {"r²SCAN": {"Hall_coefficient_1e-10_m3_C": 0.771, "resistivity_uohm_cm": 4.5, "mean_free_path_nm": 7.17, "Hall_mobility_cm2_V_s": 17.0, "cell_lengths_A": [3.801, 3.801, 3.801]}, "PBEsol": {"Hall_coefficient_1e-10_m3_C": 0.647, "resistivity_uohm_cm": 4.1, "mean_free_path_nm": 7.84, "Hall_mobility_cm2_V_s": 16.0, "cell_lengths_A": [3.78, 3.78, 3.78]}, "RPBE": {"Hall_coefficient_1e-10_m3_C": 0.75, "resistivity_uohm_cm": 4.95, "mean_free_path_nm": 6.68, "Hall_mobility_cm2_V_s": 15.0, "cell_lengths_A": [3.854, 3.854, 3.854]}}, "the_resistivity's_lab_check": "This method passed its lab check on elemental metals. At room temperature the main method differed from the measured phonon-limited resistivities of 7 nonmagnetic cubic metals by 8% on average (6 too low), and gave no value for one hexagonal one. In the one magnet, whose scattering by spins it leaves out, it was 55% too low. It differed from less certain values for Ru by 13% on average (all too low)."}, "Hall_coefficient_at_295_K_for_assumed_scattering_1e-10_m3_C": {"r²SCAN": {"equal_mean_free_paths": 0.008, "equal_relaxation_times": 0.641}, "PBEsol": {"equal_mean_free_paths": -0.003, "equal_relaxation_times": 0.617}, "LAK": {"equal_mean_free_paths": 0.016, "equal_relaxation_times": 0.481}, "HSE06": {"equal_mean_free_paths": -0.027, "equal_relaxation_times": -0.121}, "r²SCAN with spin–orbit coupling": {"equal_mean_free_paths": 0.003, "equal_relaxation_times": 0.443}}, "its_mean_for_equal_paths": {"sign": "It's within 0.05e-10 m³/C of zero in at least one method, so its sign is unsure.", "range_across_methods_1e-10_m3_C": 0.043}, "by_band_in_r²SCAN_for_equal_paths": {"about": "The bands near the Fermi level, upwards in energy, but for those with next to no part. Two that a screw axis sticks together on a face of the zone count as one.", "bands": [{"percent_of_the_conductivity": 6.0, "part_of_the_mean_Hall_coefficient_1e-10_m3_C": 0.115}, {"percent_of_the_conductivity": 14.9, "part_of_the_mean_Hall_coefficient_1e-10_m3_C": 0.251}, {"percent_of_the_conductivity": 56.7, "part_of_the_mean_Hall_coefficient_1e-10_m3_C": -0.23}, {"percent_of_the_conductivity": 22.4, "part_of_the_mean_Hall_coefficient_1e-10_m3_C": -0.128}]}, "magnetoresistance": {"about": "The rise of the resistivity in a field, in % and to no finer than 0.001, for equal paths. It depends only on the field times the path. A mean is over fields and currents along x, y and z. These values have no lab check.", "transverse_mean": {"r²SCAN": {"100 T nm": 0.71, "1000 T nm": 20.0}, "PBEsol": {"100 T nm": 0.61, "1000 T nm": 19.0}, "LAK": {"100 T nm": 0.93, "1000 T nm": 21.0}, "HSE06": {"100 T nm": 0.73, "1000 T nm": 20.0}, "r²SCAN with spin–orbit coupling": {"100 T nm": 0.52, "1000 T nm": 19.0}}, "longitudinal_mean": {"r²SCAN": {"100 T nm": 0.43, "1000 T nm": 9.5}, "PBEsol": {"100 T nm": 0.32, "1000 T nm": 8.7}, "LAK": {"100 T nm": 0.65, "1000 T nm": 11.0}, "HSE06": {"100 T nm": 0.5, "1000 T nm": 9.4}, "r²SCAN with spin–orbit coupling": {"100 T nm": 0.26, "1000 T nm": 8.3}}}, "Fermi_surface": {"r²SCAN": {"rho_lambda_1e-16_ohm_m2": 3.23, "mean_speed_1e5_m_s": 6.99, "ballistic_conductance_1e15_S_m2": {"(001)": 2.38, "(110)": 2.32, "(111)": 2.21}}, "PBEsol": {"rho_lambda_1e-16_ohm_m2": 3.25, "mean_speed_1e5_m_s": 6.71, "ballistic_conductance_1e15_S_m2": {"(001)": 2.36, "(110)": 2.3, "(111)": 2.2}}, "LAK": {"rho_lambda_1e-16_ohm_m2": 3.2, "mean_speed_1e5_m_s": 6.99, "ballistic_conductance_1e15_S_m2": {"(001)": 2.4, "(110)": 2.34, "(111)": 2.23}}, "HSE06": {"rho_lambda_1e-16_ohm_m2": 3.58, "mean_speed_1e5_m_s": 8.63, "ballistic_conductance_1e15_S_m2": {"(001)": 2.12, "(110)": 2.09, "(111)": 1.97}}, "r²SCAN with spin–orbit coupling": {"rho_lambda_1e-16_ohm_m2": 3.31, "mean_speed_1e5_m_s": 6.73, "ballistic_conductance_1e15_S_m2": {"(001)": 2.31, "(110)": 2.26, "(111)": 2.15}}}, "at_0_K": {"Hall_coefficient_1e-10_m3_C": {"r²SCAN": {"equal_mean_free_paths": 0.008, "equal_relaxation_times": 0.659}}, "largest_change_of_a_component_with_finer_meshes_and_sheets_in_r²SCAN": {"equal_mean_free_paths": {"1e-10_m3_C": 0.0, "percent_of_the_largest_component": 0.1}, "equal_relaxation_times": {"1e-10_m3_C": 0.001, "percent_of_the_largest_component": 0.1}}}, "second_code": {"method": "VASP 6.6.1's PBEsol bands on the same structure, interpolated by BoltzTraP2 and summed at 295 K by our own code. That interpolation converges slowly where bands cross, so its values on a coarser mesh are given too.", "Hall_coefficient_1e-10_m3_C_from_10425_distinct_k_points": {"equal_mean_free_paths": -0.003, "equal_relaxation_times": 0.623}, "Hall_coefficient_1e-10_m3_C_from_4579_distinct_k_points": {"equal_mean_free_paths": -0.004, "equal_relaxation_times": 0.611}, "largest_difference_from_dft's_PBEsol_as_percent_of_its_largest_component": {"equal_mean_free_paths": 5.1, "equal_relaxation_times": 0.9}}, "copper_calculated_likewise": {"Hall_coefficient_at_295_K_1e-10_m3_C": {"with_the_phonons'_scattering": {"r²SCAN": -0.399, "PBEsol": -0.389, "RPBE": -0.477}, "equal_mean_free_paths": {"r²SCAN": -0.357, "PBEsol": -0.358, "LAK": -0.35, "HSE06": -0.375}, "equal_relaxation_times": {"r²SCAN": -0.452, "PBEsol": -0.453, "LAK": -0.444, "HSE06": -0.472}}, "transverse_magnetoresistance_at_100_T_nm_percent": {"r²SCAN": 0.027, "PBEsol": 0.027, "LAK": 0.027, "HSE06": 0.028}}, "structure_in_r²SCAN": {"conventional_cell": {"lengths_A": [3.8006, 3.8006, 3.8006], "angles_deg": [90.0, 90.0, 90.0]}, "primitive_vectors_A": [[0.0, 1.9003, 1.9003], [1.9003, 0.0, 1.9003], [1.9003, 1.9003, 0.0]], "fractional_sites": [["Rh", 0.0, 0.0, 0.0]]}, "notes_on_the_results": {"doubts": ["In r²SCAN its bands' parts of the mean Hall coefficient for equal paths nearly cancel, so unequal scattering could change even its sign."]}, "run_times": ["r²SCAN relaxation of the crystal, with a search for lower electronic states, in our DFT code (1 atoms): 16 s on 16 vCPUs (AMD EPYC).", "r²SCAN Fermi sheets at 295 K, with their orbits in a magnetic field, in our DFT code, in which at least one calculation stopped for want of memory: 80 s on 16 vCPUs (Intel Xeon).", "r²SCAN Fermi sheets at 295 K, with their orbits in a magnetic field, in our DFT code (1 atoms): 25 s on 16 vCPUs (AMD EPYC).", "r²SCAN Fermi sheets at 0 K, with their orbits in a magnetic field, in our DFT code, 2 runs (1 atoms): 19 to 76 s each on 16 vCPUs (AMD EPYC).", "PBEsol Fermi sheets at 295 K, with their orbits in a magnetic field, in our DFT code, in which at least one calculation stopped for want of memory: 93 s on 16 vCPUs (Intel Xeon).", "PBEsol Fermi sheets at 295 K, with their orbits in a magnetic field, in our DFT code (1 atoms): 73 s on 16 vCPUs (Intel Xeon).", "LAK Fermi sheets at 295 K, with their orbits in a magnetic field, in our DFT code, in which at least one calculation stopped for want of memory: 33 s on 16 vCPUs (AMD EPYC).", "LAK Fermi sheets at 295 K, with their orbits in a magnetic field, in our DFT code (1 atoms): 21 s on 16 vCPUs (AMD EPYC).", "HSE06 Fermi sheets at 295 K, with their orbits in a magnetic field, in our DFT code, in which at least one calculation stopped for want of memory: 56 s on 16 vCPUs (Intel Xeon).", "HSE06 Fermi sheets at 295 K, with their orbits in a magnetic field, in our DFT code (1 atoms): 61 s on 16 vCPUs (Intel Xeon).", "r²SCAN with spin–orbit coupling Fermi sheets at 295 K, with their orbits in a magnetic field, in our DFT code, in which at least one calculation stopped for want of memory: 38 s on 16 vCPUs (Intel Xeon).", "r²SCAN with spin–orbit coupling Fermi sheets at 295 K, with their orbits in a magnetic field, in our DFT code (1 atoms): 117 s on 16 vCPUs (Intel Xeon).", "r²SCAN phonons and their Hall coefficient, in our DFT code (1 atoms): 464 s on 32 vCPUs (Intel Xeon).", "PBEsol relaxation of the crystal, with a search for lower electronic states, in our DFT code (1 atoms): 15 s on 16 vCPUs (AMD EPYC).", "PBEsol phonons and their Hall coefficient, in our DFT code (1 atoms): 123 s on 32 vCPUs (Intel Xeon).", "RPBE relaxation of the crystal, with a search for lower electronic states, in our DFT code (1 atoms): 12 s on 16 vCPUs (AMD EPYC).", "RPBE phonons and their Hall coefficient, in our DFT code (1 atoms): 191 s on 32 vCPUs (AMD EPYC).", "r²SCAN Fermi sheets at 295 K, for the sum over their triangles, in our DFT code (1 atoms): 26 s on 16 vCPUs (Intel Xeon).", "PBEsol Fermi sheets at 295 K, for the sum over their triangles, in our DFT code (1 atoms): 121 s on 16 vCPUs (Intel Xeon).", "LAK Fermi sheets at 295 K, for the sum over their triangles, in our DFT code (1 atoms): 79 s on 16 vCPUs (Intel Xeon).", "HSE06 Fermi sheets at 295 K, for the sum over their triangles, in our DFT code (1 atoms): 33 s on 16 vCPUs (AMD EPYC).", "r²SCAN with spin–orbit coupling Fermi sheets at 295 K, for the sum over their triangles, in our DFT code (1 atoms): 34 s on 16 vCPUs (AMD EPYC)."]}